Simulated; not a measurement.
{"formula": "PtSn", "space_group": "P6_3/mmc", "property": "relaxed structure and ground state", "method": {"name": "r²SCANh", "program": "dft", "in_general": "The crystal is relaxed with density functional theory in a plane-wave PAW code, using r²SCANh, a hybrid of r²SCAN with a tenth of exact exchange, with spin. DFT starts from a learned potential's guess (PET-MAD or PET-OMat) where that lies near the starting structure, and from the starting structure too where the guess goes far. A few collinear magnetic orders are tried wherever a moment survives, and the relaxation keeps the starting symmetry unless such an order lowers it. All this is at 0 K, for perfectly ordered crystals, without zero-point energy, spin–orbit coupling, a Hubbard U or long-range dispersion forces. Here r²SCAN relaxes each crystal first and searches its magnetic orders. r²SCANh then relaxes it again on a coarser k-mesh, and its energy is corrected to the usual mesh by the change that r²SCAN shows between the two. That leaves an error of about 2 meV per atom in an insulator, and up to 20 in a metal. Where both functionals give a crystal no moments and a gap of over 0.15 eV, and r²SCAN shows that the coarser mesh displaces its structure, that is corrected in the same way."}, "notes": ["r²SCANh began from r²SCAN's result, and ran on a coarser k-mesh. Its energy is corrected to the usual mesh by the change that r²SCAN shows between the two, which in a metal leaves it uncertain by 5 to 20 meV per atom."], "structure": {"cell": {"a": 4.121, "c": 5.466}, "sites": [["Pt", "2a", 0, 0, 0], ["Sn", "2c", "1/3", "2/3", 0.25]], "relaxed_in": "r²SCANh", "starting_structure": "a measured one from the Crystallography Open Database", "before_relaxation": {"space_group": "P6_3/mmc", "cell": {"a": 4.108, "c": 5.45}, "sites": [["Pt", "2a", 0, 0, 0], ["Sn", "2c", "1/3", "2/3", 0.25]]}}, "values": {"volume_Å3_per_atom": 20.1, "density_g_per_cm3": 12.96, "formation_energy_eV_per_atom": -0.656, "band_gap_eV": 0.0, "magnetic_order": "none"}, "measured": ["Measured at an unlisted temperature: a = 4.108 Å and c = 5.450 Å (Durussel et al., Journal of Alloys and Compounds 215, 175, 1994; COD 1539840). The relaxed volume is 0.9% larger."], "notes_on_the_results": {"notes": ["Relaxed PtSn: space group P6_3/mmc, 4 atoms in the primitive cell, 20.10 Å³ per atom, 12.96 g/cm³", "Neighbours: Pt has 2 Pt at 2.73 Å and 6 Sn at 2.74 Å. Sn has 6 Pt at 2.74 Å. The shortest Sn–Sn distance is 3.62 Å.", "Formation energy: −0.656 eV per atom, from fcc Pt (space group Fm-3m, ferromagnetic in the lowest state that our search found in r²SCANh, unlike the real metal) and grey Sn (space group Fd-3m).", "Magnetism: no moments. No lower state with moments came from a search in r²SCAN, or from a start with high spins in r²SCANh.", "r²SCAN had relaxed the crystal to 20.29 Å³ per atom.", "Band gap (r²SCANh): none, so it is a metal."]}, "run_times": {"this_calculation": ["r²SCAN single point, 6 runs (4 atoms): from 3 s (180 k-points, spin-polarised) to 8 s (3,072 k-points) on 4 vCPUs (AMD EPYC), summing to 25 s.", "r²SCAN relaxation (4 atoms, 567 k-points, 5 steps): 5 s on 4 vCPUs (AMD EPYC).", "r²SCAN relaxation (4 atoms, 3,072 k-points, 4 steps): 6 s on 16 vCPUs (AMD EPYC).", "r²SCANh single point, 3 runs (4 atoms, 384 k-points): from 22 s to 46 s (spin-polarised) on 16 vCPUs (AMD EPYC), summing to 1.8 min.", "r²SCANh relaxation (4 atoms, 384 k-points, 5 steps): 88 s on 16 vCPUs (AMD EPYC).", "Together these used 56 vCPU-minutes."]}}